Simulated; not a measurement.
{"formula": "MgGeAs2", "space_group": "I-42d", "property": "relaxed structure and formation energy", "method": {"name": "r²SCAN", "program": "dft", "known_error": "On compounds other than oxides and halides in our tests, it missed measured formation enthalpies by 0.06 eV per atom and volumes by 1.6% on average. Its competing phases and elements may have used one too. Put on one zero, their energies agreed within 0.13 meV per atom in nine of ten, but about one magnetic run in fifty ended in another state."}, "notes": ["A learned potential took the relaxation's first steps, and DFT finished it. No distortion of lower symmetry was looked for, except any that an order of spins or orbitals brings, so the crystal may be unstable against one.", "The hull is built from a list of measured and predicted phases of these elements, in the same method. Most of those were relaxed by a learned potential and then loosely by DFT, which in a few left the potential's cell as it was.", "The formation energy is relative to hcp Mg, diamond Ge and black As (not its usual form).", "Our list of phases has no other structure of this formula, so none was compared.", "The gap in r²SCAN is typically 20 to 30% too narrow, by our tests."], "values": {"formation_energy_eV_per_atom": -0.359, "energy_above_hull_meV_per_atom": 8, "cohesive_energy_eV_per_atom": 3.19, "band_gap_eV": 1.22, "gap_is_direct": true, "least_direct_gap_eV": 1.22, "density_g_per_cm3": 4.16, "volume_Å3_per_atom": 24.66, "magnetic_order": "none", "dimensions_of_bonding": 3, "is_polar": false, "nearest_neighbours_Å": {"Ge–As": 2.44, "Mg–As": 2.62}, "neighbours": {"Mg": "4 As at 2.62 Å [MgAs₄ tetrahedron, angles 106 to 116°]", "Ge": "4 As at 2.44 Å [GeAs₄ tetrahedron]", "As": "2 Ge at 2.44 Å and 2 Mg at 2.62 Å"}, "lowest_mixture_of_other_formulas": [{"formula": "Mg3As2", "space_group": "Ia-3", "share_of_atoms": 0.417, "formation_energy_eV_per_atom": -0.794, "structure_is_from": "the Materials Project"}, {"formula": "GeAs", "space_group": "C2/m", "share_of_atoms": 0.333, "formation_energy_eV_per_atom": -0.061, "structure_is_from": "the Materials Project"}, {"formula": "GeAs2", "space_group": "Pbam", "share_of_atoms": 0.25, "formation_energy_eV_per_atom": -0.064, "structure_is_from": "the Materials Project"}], "energy_above_that_mixture_meV_per_atom": 8}, "structure": {"cell": {"a": 5.962, "c": 11.097}, "sites": [["Mg", "4a", 0, 0, 0], ["Ge", "4b", 0, 0, 0.5], ["As", "8d", 0.2752, 0.25, 0.125]], "relaxed_in": "r²SCAN", "before_relaxation": {"source": "a calculated one from the Materials Project", "space_group": "I-42d", "cell": {"a": 5.959, "c": 11.106}, "sites": [["Mg", "4a", 0, 0, 0], ["Ge", "4b", 0, 0, 0.5], ["As", "8d", 0.2749, 0.25, 0.125]]}}, "notes_on_the_results": {"notes": ["Through its 4 As, Mg shares corners with 4 Mg (Mg–As–Mg 102°) and 8 Ge. Through its 4 As, Ge shares corners with 8 Mg and 4 Ge (Ge–As–Ge 113°).", "The relaxed crystal is itself among the listed phases, one from the Materials Project, and the Materials Project or the COD lists a sample in its space group.", "No moments survive from a start with parallel spins.", "The band gap is direct, at Γ."]}, "run_times": {"relaxation_and_ground_state": ["r²SCAN single point, 2 runs (8 atoms): 14 s (200 k-points) and 26 s (75 k-points, spin-polarised) on 4 vCPUs (Intel Xeon Platinum 8488C).", "r²SCAN relaxation (8 atoms, 75 k-points, 5 steps): 11 s on 4 vCPUs (Intel Xeon 6975P-C).", "r²SCAN single point with band energies, 2 runs (8 atoms, 75 k-points): 7 s (bands at 14 k-points) and 12 s (bands at 49 k-points) on 4 vCPUs (Intel Xeon 6975P-C).", "Together these used 4.7 vCPU-minutes."]}}